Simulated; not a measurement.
{"subject": "A step of wet etching: the Al–N bond of Al(OH)₂(H₂O)–NHAl(OH)₂(H₂O), attacked in water by Cl⁻, with 3 further water molecules", "context": "The cluster is a free molecule that stands for one site of AlN, with no lattice to hold it. A metal starts with at most four neighbours here, fewer than it has in many solids, and so may react far more easily than its film. Its levels include its uptake of water, which is taken to be fast, so they aren't like for like with a nonmetal's. It can take up only the case's own few waters, which it shares with any second metal, so it may still have too few. The etchant is met in chloride baths. Clusters and etchants are crossed systematically, so this needn't be a workable etch, and one step's rate isn't a film's etch rate.", "cluster_smiles": "[OH][Al]([OH])(<-[OH2])[NH:2][Al:1]([OH])([OH])<-[OH2]", "etchant_smiles": "[Cl-:3]", "numbered_atoms": "1 is the centre, 2 leaves it, and 3 or an atom like it attacks. Protons on N, O, S and halogens are free to move, so the names are of the starting forms.", "total_charge": -1, "method": {"search": "A learned potential (OrbMol-v2), with a correction for the solvent that we fitted to DFT, searched at random for the complexes, intermediates and saddles, with protons passing directly or by way of the other molecules. It kept only paths on which the named etchant breaks the named bond, though a water may bind the centre too, and which leave the cluster's other bonds whole. So an attack by another of the molecules, on another bond or on a capping group may be faster. It also left out structures with a further bridge to a metal, which can be much lower. Most of that search ran on a quicker network that we taught to copy the potential, which then refined the lowest. A second search tried more of the waters on each metal, and other ways of sharing them and their protons, at the minima and saddles of the likelier paths, and a third did so again at those that then seemed to decide the barrier. DFT converged those that seemed clearly lower, and ωB97M-V chose among them. B3LYP-D4 binds each of a metal's ligands about 10 kJ/mol more weakly than ωB97M-V. That, and its liking for H₃O⁺, were then allowed for in choosing those forms, the paths and the side wells. All structures are closed shells, so no path by way of radicals, or of the solid's own electrons and holes, was searched.", "structures_and_vibrations": "B3LYP-D4 in PySCF, in a C-PCM continuum of water with SMD's radii (but at least 2 Å for metals), then converged the lowest candidates, followed each saddle downhill to both its ends by relaxations in short steps, and gave the vibrations, by differences of its forces. Its basis is def2-SVP on H to F, and def2-TZVP on heavier atoms without the main groups' f functions, with diffuse functions on N, chalcogens and halogens. Every structure, vibration and energy here is from DFT or beyond. ", "energies": "Final energies are single points by PySCF, in the def2-TZVPD basis with density fitting, in SMD's continuum of water at 25 °C, with SMD18's radii for Br and I and at least 2 Å for each metal. Elements past Kr have def2's scalar-relativistic core potentials, and there is no other relativity, no spin–orbit coupling and no counterpoise correction. The second continuum is C-PCM, with 1.2 times the van der Waals radii (1.32 Å for H, and at least 2.4 Å for metals) and no surface tensions. The values in a vacuum are on the same structures. There most ions with two or more negative charges don't bind their last electrons, which only the basis holds in. CCSD(T) is a composite estimate of its basis limit in a vacuum, with ωB97M-V's solvation energy added: Hartree–Fock in quadruple zeta, MP2's correlation extrapolated from triple and quadruple zeta (both by PySCF), and Psi4's DLPNO-CCSD(T) less its local MP2 in triple zeta, with its normal cut-offs, but for a tight one on pairs and looser ones on triples. The bases are jun-cc-pV(n+d)Z for H, B to F and Al to Cl, cc-pwCVnZ for the d block, and aug-cc-pwCVnZ less its highest diffuse shell for the heavier p block, with core potentials from Cu on. The d block's outer cores and the heavier p block's d shells are correlated, and other cores are frozen. On 14 small reactions of ours, the local approximation was 0.014 eV (0.6% of their mean size) from canonical CCSD(T) on average, and at most 0.04 eV (3%), and bound every complex a little too weakly.", "charges_and_bond_orders": "Charges, Wiberg's bond orders (both in intrinsic atomic orbitals) and frontier levels are ωB97M-V's in SMD. Atoms are numbered by their lines in that point's own structure, and angles are in degrees.", "free_energies": "A free energy adds to each method's energy the zero-point and thermal terms of a rigid rotor and harmonic oscillator, with Grimme's free-rotor entropy for soft modes, at 1 mol/L. Each state is the lowest arrangement that was found for it, with no symmetry number or entropy of conformers, so values are for one bond. Changes of conformer and of hydrogen bonds, the moves of protons away from an intermediate's centre or within the reactants' and products' complexes, and a metal's uptake of water are all taken to be fast.", "barriers_and_rates": "The barrier is the largest rise in free energy along the path, from the separate reactants, their complex, or any intermediate that is reached before that rise's top. B3LYP-D4, with estimated thermal terms, judges which minima off the path are so reached. But where such a minimum seemed deep enough to raise the barrier, and its way in lay within about 30 kJ/mol of that top, ωB97M-V at 25 °C settles it for all methods. Every method's barrier is along the path that is lowest by ωB97M-V, which needn't be its own lowest. Rates are Eyring's, with no tunnelling or recrossing. The continuum is that of pure water at 25 °C at every temperature, which is a rough stand-in for a hot or concentrated bath, and its own entropy is counted in the energy. Bringing molecules together costs a gas's entropy here, so a barrier from the separate reactants probably grows too fast with temperature, by roughly 15 kJ/mol in 100 K, and these rates give no reliable activation energy."}, "known_errors": "These calculations missed their check against measurements, in every method. On 31 measured rates of molecules in water, ωB97M-V's barriers are 13 kJ/mol (17%) off on average, which is over a hundredfold in rate. It orders 49 of 53 clearly different pairs of molecules' rates rightly, but its differences are about as far off as the measured ones are large. Against 19 etch rates of Si, Ge and their compounds, each taken as one site's barrier, it's 27 kJ/mol (30%) off, and orders only 16 of 21 clear pairs rightly, so it doesn't predict selectivities. Its 22 activation energies are 30 kJ/mol (51%) too low on average. No molecule tested an oxidation, fluoride's attack on Si, or any bond of Si or Ge but Si–O, and nothing tested HfO₂, ZrO₂, a low-k film or any III–V compound but AlN. For metals, ωB97M-V's barriers are 15 kJ/mol (29%) too low on average for eight exchanges on dissolved Al and Ga. Against nine etch rates of metals' oxides they are 44 (54%) too low, and order only 8 of 14 clear pairs rightly. In our own tests, three new searches in place of the one, with an earlier and less thorough way of following them up, moved 102 barriers by 4 kJ/mol (6%) on average, 13 of them by over 10, and by at most 26. Converging and vibrating the structures again in a triple-zeta basis on every atom moved 21 smaller cases' barriers by 1.2 kJ/mol (1.4%) on average, and by at most 4. The forces leave out the grid's response. Adding it, on a finer grid, moved 34 structures' free energies by 0.3 kJ/mol on average (0.4% of a typical barrier), and by at most 3.", "separate_reactants": {"about": "The zero of every level is the cluster alone at 1 mol/L, and the etchant together with its waters at 1 mol/L, each in the continuum. The cluster's form has NH₂(Al)(Al) and OH(Al) in place of the named form's NH(Al)(Al) and OH₂(Al), since none was found that is clearly lower by ωB97M-V. Its metal has taken up no more water there, so the other levels include any that it then binds. The etchant's waters are arranged as in a further search, for forms with fewer hydrogen bonds, whose softer vibrations lower the free energy. ", "cluster": {"centre": "Al6", "centre's_charge": 1.55, "centre's_neighbours": [{"atoms": "Al6–N5", "group": "NH₂(Al), which leaves", "length_ang": 1.929, "bond_order": 0.43, "charge": -1.07, "hydrogen_bonds_accepted": 0}, {"atoms": "Al6–O7", "group": "OH", "length_ang": 1.746, "bond_order": 0.65, "charge": -0.99, "hydrogen_bonds_accepted": 0, "angle_from_the_leaving_atom": 110}, {"atoms": "Al6–O8", "group": "OH", "length_ang": 1.745, "bond_order": 0.66, "charge": -0.99, "hydrogen_bonds_accepted": 0, "angle_from_the_leaving_atom": 112}, {"atoms": "Al6–O9", "group": "OH", "length_ang": 1.787, "bond_order": 0.53, "charge": -0.9, "hydrogen_bonds_accepted": 1, "angle_from_the_leaving_atom": 99}], "highest_filled_eV": -10.821, "lowest_empty_eV": 0.446}, "etchant_with_its_waters": {"molecules": "Cl⁻ + 3 H₂O", "highest_filled_eV": -9.739, "imaginary_modes_counted_as_real_per_cm": ["16i"]}}, "mechanism": "binding first: the metal takes a new group, beside its waters or in place of one, and the bond breaks afterwards", "lowest_path_found": [{"point": "the reactants' complex", "molecules": "Al₂H₉NO₆ + Cl⁻ + 3 H₂O", "free_energy_at_25_C_kJ_per_mol": {"ωB97M-V": 11.4, "PBE0-D3(BJ)": 2.7, "r²SCAN-D4": -0.1, "LC-ωPBE-D3(BJ)": 13.6, "ωB97M-V in C-PCM": 2.5}, "energy_without_thermal_terms_by_ωB97M-V_kJ_per_mol": -75.8, "centre": "Al6", "centre's_charge": 1.53, "centre's_neighbours": [{"atoms": "Al6–N5", "group": "NH₂(Al), which leaves", "length_ang": 1.917, "bond_order": 0.45, "charge": -1.06, "hydrogen_bonds_accepted": 0}, {"atoms": "Al6–O7", "group": "OH", "length_ang": 1.763, "bond_order": 0.6, "charge": -0.93, "hydrogen_bonds_accepted": 1, "angle_from_the_leaving_atom": 104}, {"atoms": "Al6–O8", "group": "OH", "length_ang": 1.763, "bond_order": 0.61, "charge": -0.95, "hydrogen_bonds_accepted": 1, "angle_from_the_leaving_atom": 103}, {"atoms": "Al6–O9", "group": "OH", "length_ang": 1.76, "bond_order": 0.59, "charge": -0.94, "hydrogen_bonds_accepted": 1, "angle_from_the_leaving_atom": 111}]}, {"point": "saddle 1", "what": "Between the two ends of its descents, Al6–Cl10 forms.", "unstable_mode_per_cm": "70i", "that_mode_mostly_changes": ["Al6–Cl10"], "free_energy_at_25_C_kJ_per_mol": {"ωB97M-V": 22.1, "PBE0-D3(BJ)": 21.2, "r²SCAN-D4": 16.4, "LC-ωPBE-D3(BJ)": 27.5, "ωB97M-V in C-PCM": 10.8}, "energy_without_thermal_terms_by_ωB97M-V_kJ_per_mol": -71.6, "note": "By ωB97M-V, with the thermal terms, it lies under a neighbouring minimum, and so is no barrier from that side.", "centre": "Al6", "centre's_charge": 1.43, "centre's_neighbours": [{"atoms": "Al6–N5", "group": "NH₂(Al), which leaves", "length_ang": 1.913, "bond_order": 0.45, "charge": -1.06, "hydrogen_bonds_accepted": 0}, {"atoms": "Al6–O7", "group": "OH₂", "length_ang": 1.885, "bond_order": 0.39, "charge": -0.75, "hydrogen_bonds_accepted": 0, "angle_from_the_leaving_atom": 97}, {"atoms": "Al6–O8", "group": "OH", "length_ang": 1.749, "bond_order": 0.66, "charge": -0.98, "hydrogen_bonds_accepted": 0, "angle_from_the_leaving_atom": 117}, {"atoms": "Al6–O9", "group": "OH", "length_ang": 1.76, "bond_order": 0.6, "charge": -0.97, "hydrogen_bonds_accepted": 1, "angle_from_the_leaving_atom": 114}, {"atoms": "Al6–Cl10", "group": "Cl", "length_ang": 2.871, "bond_order": 0.29, "charge": -0.71, "hydrogen_bonds_accepted": 1, "angle_from_the_leaving_atom": 83}]}, {"point": "intermediate 1", "what": "an intermediate with the bond whole, and a new group other than water on the metal", "molecules": "Al₂H₇NO₅Cl⁻ + 4 H₂O", "free_energy_at_25_C_kJ_per_mol": {"ωB97M-V": 22.7, "PBE0-D3(BJ)": 16.1, "r²SCAN-D4": 15.2, "LC-ωPBE-D3(BJ)": 23.5, "ωB97M-V in C-PCM": 10.7}, "energy_without_thermal_terms_by_ωB97M-V_kJ_per_mol": -64.5, "centre": "Al6", "centre's_charge": 1.37, "centre's_neighbours": [{"atoms": "Al6–N5", "group": "NH₂(Al), which leaves", "length_ang": 1.907, "bond_order": 0.46, "charge": -1.06, "hydrogen_bonds_accepted": 0}, {"atoms": "Al6–O7", "group": "OH", "length_ang": 1.754, "bond_order": 0.61, "charge": -0.94, "hydrogen_bonds_accepted": 1, "angle_from_the_leaving_atom": 104}, {"atoms": "Al6–O8", "group": "OH", "length_ang": 1.745, "bond_order": 0.62, "charge": -0.97, "hydrogen_bonds_accepted": 1, "angle_from_the_leaving_atom": 112}, {"atoms": "Al6–Cl10", "group": "Cl", "length_ang": 2.195, "bond_order": 0.77, "charge": -0.5, "hydrogen_bonds_accepted": 0, "angle_from_the_leaving_atom": 107}]}, {"point": "saddle 2", "what": "Between the two ends of its descents, Al6–N5 breaks.", "unstable_mode_per_cm": "98i", "that_mode_mostly_changes": ["N5–Al6"], "free_energy_at_25_C_kJ_per_mol": {"ωB97M-V": 64.0, "PBE0-D3(BJ)": 61.1, "r²SCAN-D4": 55.2, "LC-ωPBE-D3(BJ)": 69.7, "ωB97M-V in C-PCM": 43.6}, "energy_without_thermal_terms_by_ωB97M-V_kJ_per_mol": -19.7, "centre": "Al6", "centre's_charge": 1.34, "centre's_neighbours": [{"atoms": "Al6–N5", "group": "NH₂(Al), which leaves", "length_ang": 2.939, "bond_order": 0.12, "charge": -1.07, "hydrogen_bonds_accepted": 0}, {"atoms": "Al6–O7", "group": "OH", "length_ang": 1.758, "bond_order": 0.62, "charge": -1.0, "hydrogen_bonds_accepted": 0, "angle_from_the_leaving_atom": 77}, {"atoms": "Al6–O8", "group": "OH", "length_ang": 1.761, "bond_order": 0.58, "charge": -0.95, "hydrogen_bonds_accepted": 1, "angle_from_the_leaving_atom": 83}, {"atoms": "Al6–O9", "group": "OH", "length_ang": 1.787, "bond_order": 0.53, "charge": -0.91, "hydrogen_bonds_accepted": 1, "angle_from_the_leaving_atom": 78}, {"atoms": "Al6–Cl10", "group": "Cl", "length_ang": 2.244, "bond_order": 0.69, "charge": -0.54, "hydrogen_bonds_accepted": 0, "angle_from_the_leaving_atom": 176}]}, {"point": "the products' complex", "molecules": "AlH₆NO₃ + AlH₃O₃Cl⁻ + 3 H₂O", "free_energy_at_25_C_kJ_per_mol": {"ωB97M-V": -10.8, "PBE0-D3(BJ)": -15.4, "r²SCAN-D4": -20.6, "LC-ωPBE-D3(BJ)": -8.0, "ωB97M-V in C-PCM": -24.3}, "energy_without_thermal_terms_by_ωB97M-V_kJ_per_mol": -99.0, "centre": "Al6", "centre's_charge": 1.38, "centre's_neighbours": [{"atoms": "Al6–N5", "group": "NH₃(Al), which leaves", "length_ang": 3.878, "bond_order": 0, "charge": -0.83, "hydrogen_bonds_accepted": 0}, {"atoms": "Al6–O7", "group": "OH", "length_ang": 1.764, "bond_order": 0.56, "charge": -0.93, "hydrogen_bonds_accepted": 2}, {"atoms": "Al6–O8", "group": "OH", "length_ang": 1.757, "bond_order": 0.59, "charge": -0.95, "hydrogen_bonds_accepted": 1}, {"atoms": "Al6–O9", "group": "OH", "length_ang": 1.756, "bond_order": 0.59, "charge": -0.95, "hydrogen_bonds_accepted": 1}, {"atoms": "Al6–Cl10", "group": "Cl", "length_ang": 2.202, "bond_order": 0.76, "charge": -0.51, "hydrogen_bonds_accepted": 0}]}], "barrier": {"at_25_C_kJ_per_mol": {"ωB97M-V": 64.0, "PBE0-D3(BJ)": 61.1, "r²SCAN-D4": 55.4, "LC-ωPBE-D3(BJ)": 69.7, "ωB97M-V in C-PCM": 43.6}, "range_over_the_methods_kJ_per_mol": 26.1, "that_range_as_percent_of_ωB97M-V's_barrier": 41, "by_ωB97M-V_it_runs": "from the separate reactants to saddle 2", "its_parts_by_ωB97M-V_kJ_per_mol": {"energy_in_a_vacuum": -150.6, "the_continuum": 130.9, "zero_point_energy": 17.3, "thermal_enthalpy": -8.7, "minus_T_times_entropy": 75.0}, "the_same_rise_by_the_structures'_B3LYP-D4_kJ_per_mol": 59.9}, "rates": [{"celsius": 25, "barrier_by_ωB97M-V_kJ_per_mol": 64.0, "log10_of_the_rate_per_second_with_1_mol_per_L_of_etchant": {"ωB97M-V": 1.6, "PBE0-D3(BJ)": 2.1, "r²SCAN-D4": 3.1, "LC-ωPBE-D3(BJ)": 0.6, "ωB97M-V in C-PCM": 5.2}}, {"celsius": 80, "barrier_by_ωB97M-V_kJ_per_mol": 77.4, "log10_of_the_rate_per_second_with_1_mol_per_L_of_etchant": {"ωB97M-V": 1.4, "PBE0-D3(BJ)": 1.8, "r²SCAN-D4": 2.7, "LC-ωPBE-D3(BJ)": 0.6, "ωB97M-V in C-PCM": 4.4}}], "net_reaction": {"about": "That bond's reaction with the neutral reagent, between separate molecules in the continuum with no explicit water, each at 1 mol/L but for water, which is pure. The form of [OH][Al]([OH])(<-[OH2])[NH][Al]([OH])([OH])<-[OH2] that is used has NH₂(Al)(Al) and OH(Al) in place of the named form's NH(Al)(Al) and OH₂(Al), since none was found that is clearly lower by ωB97M-V. The form of [NH2][Al]([OH])([OH])<-[OH2] that is used has NH₃(Al) and OH(Al) in place of the named form's NH₂(Al) and OH₂(Al), since none was found that is clearly lower by ωB97M-V. Against eight measured equilibria, ωB97M-V's net reactions are 28 kJ/mol (109%) too favourable for the four in which HF replaces a borate's OH, and 6 (47%) off on average for the rest.", "smiles": "Cl + [OH][Al]([OH])(<-[OH2])[NH][Al]([OH])([OH])<-[OH2] >> [NH2][Al]([OH])([OH])<-[OH2] + [OH][Al]([OH])(<-[OH2])[Cl]", "free_energy_at_25_C_kJ_per_mol": {"ωB97M-V": -73.2, "PBE0-D3(BJ)": -68.8, "r²SCAN-D4": -68.9, "LC-ωPBE-D3(BJ)": -69.3, "CCSD(T)": -76.2, "ωB97M-V in C-PCM": -64.3}, "energy_without_thermal_terms_by_ωB97M-V_kJ_per_mol": -65.8}, "other_saddles_or_held_points": {"about": "These are the structures' own B3LYP-D4 energies, with no thermal terms, above the reactants' complex. None is on the paths above.", "list": [{"between": ["the reactants' complex", "the products' complex"], "is_a_saddle": true, "energy_kJ_per_mol": 75.4, "changing_bonds_ang": ["N–Al 2.96"]}]}, "starts_in_the_search": 11608, "series": ["M(OH)₂(H₂O)–NHM(OH)₂(H₂O), in which what changes is the element M", "Al(OH)₂(H₂O)–NHAl(OH)₂(H₂O) with each etchant"], "structures_ang": {"the separate cluster": ["O 1.614 1.136 1.628", "Al 1.517 0.508 0.015", "O 2.827 0.975 -1.020", "O 1.413 -1.341 0.063", "N -0.236 0.937 -0.591", "Al -1.730 -0.054 0.120", "O -2.126 0.526 1.719", "O -3.175 0.139 -0.840", "O -1.031 -1.698 0.063", "H 2.448 1.080 2.113", "H 1.915 -1.864 -0.584", "H -0.255 0.839 -1.614", "H 0.401 -1.661 0.070", "H -0.409 1.936 -0.425", "H -1.412 0.585 2.367", "H -3.188 -0.247 -1.725", "H -1.440 -2.419 0.561", "H 2.867 0.623 -1.920"], "the reactants' complex": ["O 0.168 -1.489 1.771", "Al -1.254 -0.397 1.368", "O -2.703 -1.281 1.755", "O -1.035 1.100 2.207", "N -1.232 -0.196 -0.525", "Al 0.416 0.143 -1.443", "O 1.062 -1.460 -1.785", "O -0.095 1.064 -2.856", "O 1.540 1.034 -0.423", "Cl 0.300 3.663 0.834", "O 2.442 -0.282 1.666", "O -1.522 3.175 -1.743", "O 0.565 -3.347 0.010", "H 1.080 -1.033 1.820", "H -2.887 -1.492 2.680", "H 1.220 1.895 -0.075", "H -0.608 1.867 1.774", "H -1.660 -1.031 -0.944", "H 1.943 -1.534 -2.176", "H 0.593 1.412 -3.440", "H -1.876 0.568 -0.762", "H -0.240 -3.819 -0.250", "H 2.590 0.347 2.389", "H 2.166 0.275 0.872", "H -1.029 2.452 -2.200", "H -0.985 3.353 -0.940", "H 0.290 -2.287 1.151", "H 0.751 -2.699 -0.732"], "saddle 1": ["O -1.277 2.589 -1.046", "Al -0.616 0.957 -1.058", "O 1.135 1.098 -1.211", "O -1.318 -0.139 -2.246", "N -1.011 0.085 0.604", "Al 0.464 -0.771 1.471", "O 0.781 -2.078 0.151", "O 0.082 -1.866 2.780", "O 1.997 0.075 1.289", "Cl 0.018 1.279 3.431", "O -1.268 -2.680 -1.378", "O 2.182 -1.263 -1.929", "O -0.257 3.692 1.310", "H -2.239 2.683 -1.052", "H 1.601 0.982 -0.356", "H -1.140 -0.001 -3.186", "H 1.417 -1.822 -0.586", "H -1.744 -0.613 0.437", "H -0.034 -2.408 -0.343", "H -0.153 -1.418 3.604", "H -1.419 0.754 1.265", "H 2.108 0.769 1.955", "H -2.113 -2.853 -0.935", "H -1.353 -1.763 -1.763", "H 1.842 -0.333 -1.798", "H 3.144 -1.203 -1.827", "H -0.644 3.312 0.487", "H -0.185 2.936 1.931"], "intermediate 1": ["O -0.998 2.649 -0.026", "Al -1.059 0.912 0.304", "O -2.248 0.432 1.506", "O -1.248 -0.045 -1.159", "N 0.643 0.589 1.131", "Al 1.541 -1.076 0.890", "O 2.263 -0.958 -0.703", "O 0.479 -2.433 1.167", "O 1.183 3.087 -1.569", "Cl 3.087 -1.186 2.445", "O -1.493 -2.674 -0.799", "O 1.079 0.510 -2.668", "O -1.307 -1.599 3.126", "H -1.779 3.056 -0.427", "H -3.155 0.268 1.215", "H -1.417 -1.694 -0.988", "H -0.536 0.109 -1.818", "H 1.283 1.336 0.834", "H 2.797 -1.697 -1.024", "H 1.000 3.805 -2.192", "H 0.362 3.005 -1.014", "H -0.644 -1.972 2.498", "H -1.178 -3.111 -1.603", "H -0.191 -2.606 0.469", "H 1.159 1.438 -2.350", "H 1.560 -0.026 -1.988", "H 0.522 0.744 2.139", "H -1.704 -0.863 2.603"], "saddle 2": ["O 0.365 -0.769 -3.543", "Al 0.529 -0.532 -1.817", "O 0.708 1.170 -1.347", "O -1.022 -1.081 -0.991", "N 1.777 -1.538 -0.948", "Al 1.174 -1.060 1.888", "O 2.625 -2.051 1.939", "O 1.313 0.625 1.397", "O -0.314 -1.864 1.309", "Cl 0.755 -0.835 4.081", "O -0.590 2.275 2.319", "O -3.069 0.553 -0.841", "O -1.380 2.571 -0.333", "H -0.236 -0.190 -4.031", "H 1.334 1.714 -1.843", "H -1.837 -0.489 -0.974", "H -0.831 -1.411 -0.029", "H 1.743 -2.553 -1.059", "H 2.943 -2.260 1.049", "H 1.226 0.841 0.446", "H -1.021 -1.966 1.960", "H 2.753 -1.259 -1.062", "H 0.124 1.630 2.049", "H -1.223 1.750 2.830", "H -3.515 0.713 -1.686", "H -2.537 1.378 -0.657", "H -0.603 2.106 -0.740", "H -1.190 2.533 0.634"], "the products' complex": ["O 2.747 2.075 -1.292", "Al 1.408 1.143 -0.650", "O 0.182 0.948 -1.884", "O 1.946 -0.304 0.175", "N 0.484 2.230 0.680", "Al -1.215 -0.978 2.044", "O -1.743 0.670 1.704", "O 0.504 -1.100 2.387", "O -1.456 -2.003 0.639", "Cl -2.375 -1.706 3.769", "O 0.731 -2.527 -0.904", "O 0.102 -1.487 -3.327", "O -2.396 1.131 -0.957", "H 3.551 2.125 -0.757", "H 0.199 0.150 -2.452", "H 1.480 -0.551 1.009", "H -0.319 1.719 1.101", "H 1.096 2.513 1.451", "H -2.255 1.148 2.371", "H 0.826 -0.704 3.207", "H 0.105 3.094 0.279", "H -2.247 -1.845 0.105", "H 1.286 -1.769 -0.596", "H -0.096 -2.410 -0.371", "H 0.340 -1.954 -2.481", "H 0.851 -1.642 -3.921", "H -1.483 1.070 -1.332", "H -2.256 0.965 0.002"]}, "run_times": ["search by a learned potential (OrbMol-v2) plus a model of solvation (28 atoms): 527 s on 32 vCPUs (Intel Xeon).", "convergence of saddles, with the descents to their ends, by B3LYP-D4 in C-PCM water, in PySCF, 3 runs (28 atoms): 576 to 1,655 s each on 16 vCPUs (AMD EPYC).", "relaxation of the lowest candidates by B3LYP-D4 in C-PCM water, in PySCF, 3 runs (28 atoms): 422 to 615 s each on 16 vCPUs (AMD EPYC).", "search by a learned potential (OrbMol-v2) plus a model of solvation, 10 runs (10 to 28 atoms): 48 to 1,098 s each on 16 vCPUs (AMD EPYC).", "vibrations by B3LYP-D4 in C-PCM water, in PySCF, 5 runs (28 atoms): 625 to 943 s each on 32 vCPUs (AMD EPYC, Intel Xeon).", "def2-TZVPD single points in PySCF, in four functionals in SMD water, and in ωB97M-V also in C-PCM and a vacuum, 7 runs (28 atoms): 481 to 841 s each on 8 vCPUs (AMD EPYC, Intel Xeon).", "relaxation of the lowest candidates by B3LYP-D4 in C-PCM water, in PySCF (18 atoms): 235 s on 8 vCPUs (Intel Xeon).", "vibrations by B3LYP-D4 in C-PCM water, in PySCF (18 atoms): 231 s on 16 vCPUs (AMD EPYC).", "relaxation of the lowest candidates by B3LYP-D4 in C-PCM water, in PySCF, 4 runs (2 to 11 atoms): 16 to 121 s each on 4 vCPUs (AMD EPYC).", "vibrations by B3LYP-D4 in C-PCM water, in PySCF, 4 runs (2 to 11 atoms): 7 to 144 s each on 4 vCPUs (AMD EPYC, Intel Xeon).", "search by a learned potential (OrbMol-v2) plus a model of solvation, 2 runs (2 to 9 atoms): 9 to 286 s each on 4 vCPUs (AMD EPYC).", "def2-TZVPD single points in PySCF, in four functionals in SMD water, and in ωB97M-V also in C-PCM and a vacuum, 5 runs (2 to 18 atoms): 9 to 391 s each on 4 vCPUs (AMD EPYC, Intel Xeon)."]}